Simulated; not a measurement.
{"material": "Mo₃Si on CdSe(10-10)", "family": "semiconductors under one contact", "design": {"semiconductor": "CdSe", "face": "(10-10)", "contact": "Mo3Si"}, "name": "Mo₃Si on CdSe(10-10)", "semiconductor": "CdSe", "semiconductor_face": "(10-10)", "contact": "Mo3Si", "contact_structure": "A15", "contact_space_group": "Pm-3n", "spin": "none, so any magnetic order is left out", "terminating_element": null, "segregated_element": null, "method": "Periodic cells of alternating semiconductor and contact, each with two interfaces and its own orientation of the contact, which takes the strain. The learned potential PET-MAD chose each cell's endings and arrangement. Our DFT code then relaxed all but the semiconductor's middle in r²SCAN (PAW, 480 eV). A barrier joins r²SCAN's Fermi level to the bulk's HSE06 band edges through the electrostatic potential in that middle, with spin–orbit coupling in the valence edge. It and the interface energy are means of the cell's two interfaces. The interface energy is against the bulk semiconductor and the strained contact, whose strain energy is the learned potential's, at the chemical potentials given, which are in the middle of any range that is left free, and against the pure element for any added atoms. That with no reservoir has each cell at the potentials that favour it least, of those that the two crystals allow. A relaxation has settled once its forces are under 0.12 eV/Å and the next step promises under 0.03 eV, or once they are under 0.35 eV/Å and two steps have gained under 0.03 eV.", "check_against_measurements": {"summary": "The calculated electron barriers were compared with 84 published values, for cleanly laid metals and a few silicides on 16 semiconductors, and their difference between two semiconductors under one contact was 0.42 eV off (root mean square), or 0.38 eV without two partly finished cases. Diamond, SiC, GaN and ZnO were then set aside, as their barriers had been 0.6 to 1.2 eV off in separate checks of changing the contact, and on the other eleven it was 0.30 eV off, against 0.58 eV for predicting none, with barriers that were 0.16 eV too low on average, and nearly 0.4 eV on ZnS, ZnTe and CdTe. The difference between two contacts on one III–V crystal was worse than predicting none, and so was that between two nitrides or other such compounds on Si or Ge. On Ge, counting a later comparison, six of the seven contacts that were calculated under 0.35 eV measure 0.49 to 0.60. The ordered alloys, InAs, GaSb, AlSb, AlP, BP, BAs, BeTe, CdSe, the polar faces of CdS, compound contacts on any of these but Si and Ge, hole barriers, interface energies and the effect of changing the face are unchecked.", "properties": {"electron barrier": {"bar": "missed, with an error in a change of 0.42 eV, against a bar of 0.40 and 1.50 for predicting no change, once two partly finished cases are counted", "least_change_taken_as_resolved": "0.45 eV"}}, "failed": {"a barrier's change between two contacts on one III–V crystal": "an error in a change of 0.22 eV, against a bar of 0.40 and 0.17 for predicting no change", "a barrier's change between two nitrides or other such compounds on Si or Ge": "an error in a change of 0.36 eV, against a bar of 0.40 and 0.26 for predicting no change"}}, "notes": ["with one cell, the barrier is that of the arrangement found, and another search could give a different one", "every interface is clean and at 0 K; the search lets the outer 3 to 4 Å of each crystal mix, which for a reactive metal can take up most or all of the contact, as that may be only 11 Å thick", "the search is short and can miss the lowest arrangement, and the barriers have no image lowering or band bending", "the k-mesh is shifted to leave out the zone's centre, so states at a band's very edge aren't sampled; a negative barrier means that the Fermi level lies in the band, and its size is rough", "VASP supplied the band edges' small steps from the k-mesh to the true extrema, and the spin–orbit shift"], "caution": "Some of these results are doubtful; see the notes after them.", "electron_barrier_eV": -0.01, "hole_barrier_eV": 1.43, "hse06_band_gap_eV": 1.41, "interface_energy_J_per_m2": 1.6, "interface_energy_with_no_reservoir_J_per_m2": 2.03, "values_are": "means over the cells", "cells_without_a_result": 0, "barrier_standard_error_eV": 0.14, "barrier_standard_error_is": "from the 0.14 eV by which such a contact's cells usually scatter", "chemical_potentials_against_the_elements_eV": {"Cd": -0.76, "Se": -0.76, "Mo": -0.22, "Si": -0.66}, "cells": [{"contact_face": "(100)", "contact_strains_percent": [2.6, -5.6], "area_angstrom2": 92.4, "formula": "Cd36Mo79Se41Si28", "electron_barrier_eV": -0.01, "hole_barrier_eV": 1.43, "interface_energy_J_per_m2": 1.6, "depth_of_the_deepest_atom_whose_bonding_differs_from_the_bulks_angstrom": 3.6, "k_mesh": [4, 2, 1], "largest_force_eV_per_angstrom": 0.096, "relaxation_settled": true, "thickest_mixed_layer_angstrom": 0.0, "contact_atoms": 107, "contact_atoms_over_3.6_angstrom_from_the_semiconductors": 79, "structure_from_the_learned_potential": {"lattice_angstrom": [[0.0, 7.089, 0.0], [-13.038, 0.0, 0.0], [0.424, 2.162, 40.306]], "species": ["Mo", "Mo", "Mo", "Si", "Mo", "Mo", "Mo", "Mo", "Si", "Mo", "Si", "Si", "Mo", "Mo", "Mo", "Mo", "Si", "Mo", "Mo", "Si", "Si", "Mo", "Si", "Mo", "Mo", "Mo", "Mo", "Se", "Cd", "Se", "Se", "Cd", "Se", "Se", "Cd", "Se", "Cd", "Cd", "Cd", "Se", "Se", "Cd", "Se", "Cd", "Se", "Cd", "Se", "Cd", "Se", "Cd", "Se", "Cd", "Se", "Cd", "Se", "Cd", "Se", "Cd", "Se", "Cd", "Se", "Cd", "Se", "Cd", "Se", "Cd", "Se", "Cd", "Se", "Cd", "Se", "Cd", "Se", "Cd", "Se", "Cd", "Se", "Cd", "Se", "Cd", "Se", "Cd", "Se", "Cd", "Se", "Cd", "Se", "Cd", "Se", "Cd", "Se", "Cd", "Se", "Se", "Cd", "Cd", "Se", "Cd", "Se", "Se", "Se", "Se", "Cd", "Se", "Mo", "Mo", "Mo", "Mo", "Mo", "Mo", "Si", "Si", "Mo", "Si", "Si", "Mo", "Mo", "Mo", "Mo", "Mo", "Si", "Si", "Mo", "Mo", "Mo", "Mo", "Si", "Mo", "Mo", "Si", "Mo", "Mo", "Mo", "Mo", "Mo", "Mo", "Mo", "Mo", "Mo", "Mo", "Mo", "Mo", "Mo", "Mo", "Si", "Si", "Si", "Si", "Mo", "Mo", "Mo", "Mo", "Si", "Si", "Si", "Si", "Mo", "Mo", "Mo", "Mo", "Mo", "Mo", "Mo", "Mo", "Mo", "Mo", "Mo", "Mo", "Mo", "Mo", "Mo", "Mo", "Mo", "Mo", "Mo", "Mo", "Si", "Si", "Si", "Si", "Mo", "Mo", "Mo", "Mo"], "cartesian_positions_angstrom": [[-9.913, 6.741, -15.133], [-11.538, 4.916, -15.113], [-8.304, 1.432, -15.09], [-2.558, 4.042, -15.028], [-0.128, 3.123, -15.057], [-6.696, 3.202, -15.04], [-1.741, 1.353, -15.03], [-3.405, 6.703, -15.017], [-9.12, 4.111, -15.014], [-5.046, 4.945, -14.994], [-12.336, 0.46, -14.953], [-5.863, 0.524, -14.931], [-4.205, 2.3, -13.622], [-0.852, 5.807, -13.582], [-10.796, 2.159, -13.602], [-7.544, 5.936, -13.506], [-12.397, 3.929, -12.75], [-3.307, 4.925, -12.712], [-10.733, 5.954, -12.715], [-2.564, 0.451, -12.662], [-9.023, 0.752, -12.676], [-1.761, 3.012, -12.654], [-5.887, 4.114, -12.631], [-8.5, 3.377, -12.64], [-6.705, 1.647, -12.618], [-5.052, 6.742, -12.548], [-13.018, 1.107, -12.458], [-8.749, 5.453, -11.188], [-10.728, 2.914, -10.719], [-4.73, 4.948, -10.651], [-12.072, 6.675, -10.654], [-1.285, 4.976, -10.534], [-5.371, 1.098, -10.445], [-1.181, 2.057, -10.333], [-7.22, 3.093, -10.085], [-10.874, 4.143, -8.33], [-2.126, 0.393, -8.154], [-6.446, -0.118, -8.279], [-10.897, 6.88, -8.183], [-2.136, 4.779, -8.031], [-6.698, 4.334, -7.885], [-8.912, 3.337, -6.759], [-8.697, 0.704, -7.03], [-4.318, 3.608, -6.931], [-4.362, 0.947, -6.888], [-13.058, 3.609, -6.91], [-12.928, 0.935, -6.864], [-4.346, 7.088, -4.391], [-4.346, 4.424, -4.391], [-13.038, 7.088, -4.391], [-13.038, 4.424, -4.391], [-8.692, 7.088, -4.391], [-8.692, 4.424, -4.391], [-6.519, 3.544, -3.136], [-6.519, 0.879, -3.136], [-2.173, 3.544, -3.136], [-2.173, 0.879, -3.136], [-10.865, 3.544, -3.136], [-10.865, 0.879, -3.136], [-2.173, 7.088, -0.627], [-2.173, 4.424, -0.627], [-10.865, 7.088, -0.627], [-10.865, 4.424, -0.627], [-6.519, 7.088, -0.627], [-6.519, 4.424, -0.627], [-4.346, 3.544, 0.627], [-4.346, 0.879, 0.627], [-13.038, 3.544, 0.627], [-13.038, 0.879, 0.627], [-8.692, 3.544, 0.627], [-8.692, 0.879, 0.627], [-13.038, 7.088, 3.136], [-13.038, 4.424, 3.136], [-8.692, 7.088, 3.136], [-8.692, 4.424, 3.136], [-4.346, 7.088, 3.136], [-4.346, 4.424, 3.136], [-2.173, 3.544, 4.391], [-2.173, 0.879, 4.391], [-10.865, 3.544, 4.391], [-10.865, 0.879, 4.391], [-6.519, 3.544, 4.391], [-6.519, 0.879, 4.391], [-10.994, 7.103, 6.946], [-10.776, 4.407, 6.981], [-6.714, 7.043, 6.832], [-6.497, 4.396, 6.923], [-2.045, 7.032, 6.82], [-2.149, 4.364, 6.935], [0.063, 3.271, 7.84], [-4.4, 0.944, 7.697], [-8.597, 3.52, 8.286], [-8.752, 0.863, 8.25], [-0.086, 0.734, 8.354], [-4.355, 3.561, 8.348], [-4.193, 6.275, 9.55], [-7.456, 4.684, 10.672], [-8.046, 0.238, 10.741], [-2.793, 1.344, 10.911], [-12.174, 3.13, 10.958], [-5.996, 1.875, 10.964], [-11.026, 0.085, 11.104], [-3.876, 4.174, 11.197], [-1.207, 5.58, 11.46], [-0.372, 0.963, 11.696], [-6.273, 3.55, 12.898], [-4.502, 1.572, 12.995], [-11.214, 2.015, 13.029], [-2.761, 6.825, 13.096], [-7.942, 5.372, 13.112], [-8.738, 2.703, 13.113], [-5.367, 6.143, 13.112], [-0.099, 3.917, 13.171], [-12.063, 6.242, 13.176], [-2.165, 2.505, 13.222], [-9.551, 0.112, 13.222], [-7.038, 0.89, 14.039], [-3.674, 4.399, 14.087], [-10.373, 4.494, 14.095], [-0.485, 0.958, 14.257], [-5.391, 2.662, 15.327], [-11.94, 2.722, 15.439], [-4.577, -0.015, 15.461], [-7.848, 3.563, 15.454], [-6.222, 5.317, 15.461], [-11.14, 0.038, 15.494], [-2.133, 6.192, 15.515], [-9.506, 1.815, 15.507], [-2.959, 1.742, 15.556], [-8.674, 6.227, 15.507], [-12.773, 5.342, 15.573], [-1.346, 3.533, 15.611], [-3.794, 4.408, 16.648], [-0.523, 0.916, 16.746], [-10.32, 4.468, 16.636], [-7.025, 0.911, 16.591], [-2.981, -0.002, 17.95], [-12.749, 3.563, 17.966], [-9.486, 0.026, 17.921], [-6.23, 3.55, 17.895], [-1.346, 5.331, 17.983], [-11.111, 1.804, 17.932], [-7.85, 5.335, 17.908], [-4.604, 1.778, 17.915], [-2.166, 2.676, 17.984], [-11.927, 6.223, 17.957], [-8.664, 2.684, 17.918], [-5.416, 6.216, 17.917], [-3.797, 4.439, 19.162], [-0.531, 0.898, 19.192], [-10.296, 4.452, 19.15], [-7.043, 0.901, 19.136], [-2.166, 6.214, 20.416], [-11.934, 2.676, 20.392], [-8.669, 6.225, 20.363], [-5.419, 2.672, 20.382], [-1.342, 3.552, 20.414], [-11.118, 0.013, 20.381], [-7.855, 3.558, 20.37], [-4.604, 0.012, 20.394], [-12.757, 5.33, 20.404], [-9.493, 1.789, 20.369], [-6.234, 5.329, 20.376], [-2.983, 1.784, 20.405], [-3.793, 4.442, 21.63], [-0.535, 0.893, 21.648], [-10.302, 4.447, 21.61], [-7.04, 0.906, 21.616], [-2.982, 0.008, 22.864], [-12.753, 3.543, 22.849], [-9.49, 0.015, 22.807], [-6.229, 3.57, 22.855], [-1.345, 5.319, 22.86], [-11.121, 1.784, 22.821], [-7.858, 5.346, 22.82], [-4.604, 1.793, 22.868], [-2.161, 2.669, 22.856], [-11.936, 6.209, 22.82], [-8.672, 2.679, 22.794], [-5.42, 6.231, 22.846], [-3.799, 4.446, 24.155], [-0.506, 0.878, 24.152], [-10.311, 4.435, 24.099], [-7.056, 0.942, 24.136]]}, "structure_relaxed_in_r2scan": {"lattice_angstrom": [[0.0, 7.089, 0.0], [-13.038, 0.0, 0.0], [0.426, 2.149, 40.333]], "species": ["Mo", "Mo", "Mo", "Si", "Mo", "Mo", "Mo", "Mo", "Si", "Mo", "Si", "Si", "Mo", "Mo", "Mo", "Mo", "Si", "Mo", "Mo", "Si", "Si", "Mo", "Si", "Mo", "Mo", "Mo", "Mo", "Se", "Cd", "Se", "Se", "Cd", "Se", "Se", "Cd", "Se", "Cd", "Cd", "Cd", "Se", "Se", "Cd", "Se", "Cd", "Se", "Cd", "Se", "Cd", "Se", "Cd", "Se", "Cd", "Se", "Cd", "Se", "Cd", "Se", "Cd", "Se", "Cd", "Se", "Cd", "Se", "Cd", "Se", "Cd", "Se", "Cd", "Se", "Cd", "Se", "Cd", "Se", "Cd", "Se", "Cd", "Se", "Cd", "Se", "Cd", "Se", "Cd", "Se", "Cd", "Se", "Cd", "Se", "Cd", "Se", "Cd", "Se", "Cd", "Se", "Se", "Cd", "Cd", "Se", "Cd", "Se", "Se", "Se", "Se", "Cd", "Se", "Mo", "Mo", "Mo", "Mo", "Mo", "Mo", "Si", "Si", "Mo", "Si", "Si", "Mo", "Mo", "Mo", "Mo", "Mo", "Si", "Si", "Mo", "Mo", "Mo", "Mo", "Si", "Mo", "Mo", "Si", "Mo", "Mo", "Mo", "Mo", "Mo", "Mo", "Mo", "Mo", "Mo", "Mo", "Mo", "Mo", "Mo", "Mo", "Si", "Si", "Si", "Si", "Mo", "Mo", "Mo", "Mo", "Si", "Si", "Si", "Si", "Mo", "Mo", "Mo", "Mo", "Mo", "Mo", "Mo", "Mo", "Mo", "Mo", "Mo", "Mo", "Mo", "Mo", "Mo", "Mo", "Mo", "Mo", "Mo", "Mo", "Si", "Si", "Si", "Si", "Mo", "Mo", "Mo", "Mo"], "cartesian_positions_angstrom": [[-9.906, 6.733, -15.14], [-11.527, 4.917, -15.124], [-8.305, 1.435, -15.109], [-2.558, 4.042, -15.05], [-0.132, 3.116, -15.086], [-6.68, 3.211, -15.062], [-1.74, 1.353, -15.076], [-3.409, 6.71, -15.047], [-9.11, 4.09, -15.047], [-5.052, 4.968, -15.045], [-12.335, 0.461, -14.983], [-5.864, 0.53, -14.953], [-4.182, 2.312, -13.628], [-0.841, 5.827, -13.604], [-10.78, 2.156, -13.636], [-7.54, 5.886, -13.519], [-12.394, 3.951, -12.802], [-3.307, 4.92, -12.73], [-10.759, 5.96, -12.714], [-2.561, 0.461, -12.719], [-9.02, 0.701, -12.726], [-1.732, 3.02, -12.652], [-5.845, 4.103, -12.661], [-8.506, 3.317, -12.674], [-6.712, 1.629, -12.661], [-5.044, 6.729, -12.585], [-12.981, 1.089, -12.465], [-8.759, 5.421, -11.22], [-10.72, 2.946, -10.753], [-4.752, 4.966, -10.664], [-12.08, 6.64, -10.615], [-1.37, 4.988, -10.52], [-5.393, 1.105, -10.41], [-1.122, 2.084, -10.331], [-7.162, 3.133, -10.118], [-10.863, 4.148, -8.317], [-2.141, 0.439, -8.177], [-6.48, -0.105, -8.313], [-10.914, 6.886, -8.19], [-2.144, 4.819, -7.968], [-6.703, 4.359, -7.864], [-8.897, 3.339, -6.767], [-8.714, 0.704, -7.017], [-4.328, 3.613, -6.944], [-4.375, 0.96, -6.878], [-13.053, 3.613, -6.926], [-12.939, 0.945, -6.85], [-4.346, 7.088, -4.391], [-4.346, 4.424, -4.391], [-13.038, 7.088, -4.391], [-13.038, 4.424, -4.391], [-8.692, 7.088, -4.391], [-8.692, 4.424, -4.391], [-6.519, 3.544, -3.136], [-6.519, 0.879, -3.136], [-2.173, 3.544, -3.136], [-2.173, 0.879, -3.136], [-10.865, 3.544, -3.136], [-10.865, 0.879, -3.136], [-2.173, 7.088, -0.627], [-2.173, 4.424, -0.627], [-10.865, 7.088, -0.627], [-10.865, 4.424, -0.627], [-6.519, 7.088, -0.627], [-6.519, 4.424, -0.627], [-4.346, 3.544, 0.627], [-4.346, 0.879, 0.627], [-13.038, 3.544, 0.627], [-13.038, 0.879, 0.627], [-8.692, 3.544, 0.627], [-8.692, 0.879, 0.627], [-13.038, 7.088, 3.136], [-13.038, 4.424, 3.136], [-8.692, 7.088, 3.136], [-8.692, 4.424, 3.136], [-4.346, 7.088, 3.136], [-4.346, 4.424, 3.136], [-2.173, 3.544, 4.391], [-2.173, 0.879, 4.391], [-10.865, 3.544, 4.391], [-10.865, 0.879, 4.391], [-6.519, 3.544, 4.391], [-6.519, 0.879, 4.391], [-10.999, 7.117, 6.964], [-10.775, 4.428, 6.975], [-6.729, 7.066, 6.846], [-6.504, 4.421, 6.907], [-2.05, 7.002, 6.836], [-2.139, 4.344, 6.941], [0.08, 3.3, 7.916], [-4.389, 0.948, 7.65], [-8.597, 3.594, 8.345], [-8.776, 0.936, 8.208], [-0.097, 0.74, 8.358], [-4.38, 3.562, 8.373], [-4.372, 6.304, 9.57], [-7.385, 4.802, 10.601], [-8.057, 0.303, 10.716], [-2.811, 1.307, 10.902], [-12.195, 3.124, 10.921], [-6.002, 1.933, 10.858], [-11.039, 0.091, 11.072], [-3.929, 4.154, 11.181], [-1.262, 5.578, 11.42], [-0.387, 0.929, 11.663], [-6.255, 3.552, 12.946], [-4.518, 1.605, 12.975], [-11.192, 2.009, 12.963], [-2.74, 6.852, 13.091], [-7.941, 5.388, 13.052], [-8.72, 2.682, 13.137], [-5.339, 6.154, 13.149], [-0.133, 3.948, 13.142], [-12.035, 6.224, 13.136], [-2.169, 2.515, 13.188], [-9.555, 0.068, 13.188], [-7.018, 0.879, 14.05], [-3.664, 4.404, 14.065], [-10.344, 4.507, 14.061], [-0.466, 0.973, 14.21], [-5.39, 2.65, 15.333], [-11.916, 2.719, 15.384], [-4.568, -0.02, 15.473], [-7.847, 3.558, 15.45], [-6.215, 5.308, 15.462], [-11.146, 0.036, 15.51], [-2.13, 6.181, 15.487], [-9.512, 1.806, 15.497], [-2.948, 1.749, 15.537], [-8.669, 6.215, 15.497], [-12.764, 5.333, 15.529], [-1.324, 3.514, 15.587], [-3.794, 4.405, 16.603], [-0.521, 0.894, 16.712], [-10.315, 4.453, 16.601], [-7.028, 0.911, 16.566], [-2.977, -0.015, 17.943], [-12.748, 3.547, 17.952], [-9.485, 0.015, 17.917], [-6.216, 3.535, 17.902], [-1.35, 5.324, 17.955], [-11.118, 1.802, 17.925], [-7.857, 5.325, 17.908], [-4.608, 1.772, 17.899], [-2.17, 2.667, 17.977], [-11.932, 6.211, 17.944], [-8.666, 2.672, 17.903], [-5.42, 6.2, 17.904], [-3.799, 4.431, 19.159], [-0.529, 0.894, 19.18], [-10.296, 4.442, 19.138], [-7.039, 0.893, 19.132], [-2.162, 6.201, 20.401], [-11.932, 2.668, 20.385], [-8.669, 6.215, 20.36], [-5.414, 2.663, 20.378], [-1.343, 3.544, 20.406], [-11.12, 0.005, 20.37], [-7.854, 3.548, 20.366], [-4.604, 0.003, 20.386], [-12.746, 5.334, 20.401], [-9.481, 1.784, 20.357], [-6.229, 5.334, 20.375], [-2.972, 1.78, 20.406], [-3.79, 4.431, 21.63], [-0.529, 0.882, 21.64], [-10.303, 4.442, 21.6], [-7.037, 0.904, 21.611], [-2.971, 0.001, 22.85], [-12.748, 3.523, 22.833], [-9.482, 0.002, 22.798], [-6.221, 3.56, 22.849], [-1.344, 5.312, 22.845], [-11.122, 1.777, 22.813], [-7.858, 5.341, 22.817], [-4.611, 1.792, 22.864], [-2.16, 2.659, 22.854], [-11.934, 6.195, 22.829], [-8.674, 2.671, 22.795], [-5.421, 6.224, 22.843], [-3.797, 4.442, 24.181], [-0.51, 0.873, 24.167], [-10.31, 4.424, 24.123], [-7.057, 0.928, 24.164]]}}], "notes_on_the_results": {"notes": ["in cell 1 the two interfaces together are rich in the semiconductor's anions, as the search could choose among a face's endings and add atoms; a real contact with fewer to draw on could have another barrier", "at electron barriers under 0.16 eV the Fermi level is inside r²SCAN's own conduction band, whose electrons may hold the barrier up", "the search could add or remove atoms at the chemical potentials given, as if from a reservoir, and the interface energy includes what that gained; had the two crystals been their only source, with pure elements left over, the same cells would give 2.03 J/m², or less if those elements reacted in turn", "the calculated gap is 0.2 to 0.4 eV narrower than the measured one"]}, "run_times": ["structure search with the learned potential PET-MAD (184 atoms): 1,388 s on 16 vCPUs (AMD EPYC).", "r²SCAN relaxation in our DFT code (184 atoms): 759 s on 16 vCPUs (AMD EPYC).", "r²SCAN single point in our DFT code (184 atoms): 528 s on 60 vCPUs (Intel Xeon)."]}